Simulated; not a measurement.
{"series": "Ions by the loss of F from MoCpₙF, in the gas", "what_changes": "the number of Cp ligands, n", "about": "These values are gathered from the members' own records, and the series may have further members that aren't given here. A pair of members is compared in the methods that have both. The methods disagree on it if two put it in opposite orders, each by more than any stated margin, and it's otherwise too close to tell if one is within that margin. Signs are counted likewise. A percentage is null where the mean size is within the margin. Agreement between methods doesn't show that they're right.", "quantities": [{"quantity": "the threshold at 0 K of dissociative attachment, with the electron on what is lost, in eV", "methods_and_checks": ["A threshold is the least energy that an electron has to bring for the parts at rest, with no barrier or resonance calculated, and a negative one means that the step gives out energy. Single points in PySCF, in a triple-zeta basis with diffuse functions (quadruple zeta for CCSD(T)), on ωB97X-D3(BJ) structures, with a shared spin–orbit shift and, unless the value is vertical, zero-point energy. A member may never have been made. Each ion has the lowest form that any start reached. Other isomers weren't searched for, and may lie lower. Thresholds of attachment aren't checked against measurements."], "members": [{"member": "e⁻ + MoF → Mo + F⁻", "ωB97M-V": 1.52, "PBE0-D3(BJ)": 1.45, "r²SCAN-D4": 1.54, "B2GP-PLYP-D3(BJ)": 1.48, "CCSD(T)": 1.42}, {"member": "e⁻ + MoCpF → MoCp + F⁻", "ωB97M-V": 3.17, "PBE0-D3(BJ)": 3.16, "r²SCAN-D4": 3.19, "B2GP-PLYP-D3(BJ)": 3.28, "CCSD(T)": 3.24}, {"member": "e⁻ + MoCp2F → MoCp2 + F⁻", "ωB97M-V": 1.15, "PBE0-D3(BJ)": 1.13, "r²SCAN-D4": 1.33, "B2GP-PLYP-D3(BJ)": 1.16}], "agreement": {"margin": 0.05, "all methods": {"on_each_member's_sign": {"agree": 3, "disagree": 0}, "on_each_pair's_order": {"agree": 3, "disagree": 0}}, "PBE0-D3(BJ) against ωB97M-V": {"on_each_member's_sign": {"agree": 3, "disagree": 0}, "on_each_pair's_order": {"agree": 3, "disagree": 0}, "mean_difference": -0.0333, "mean_absolute_difference_as_percent_of_the_mean_size": 1.7, "mean_absolute_difference_in_changes_between_members_as_percent_of_their_mean_size": 3.0}, "r²SCAN-D4 against ωB97M-V": {"on_each_member's_sign": {"agree": 3, "disagree": 0}, "on_each_pair's_order": {"agree": 3, "disagree": 0}, "mean_difference": 0.0733, "mean_absolute_difference_as_percent_of_the_mean_size": 3.8, "mean_absolute_difference_in_changes_between_members_as_percent_of_their_mean_size": 7.9}, "B2GP-PLYP-D3(BJ) against ωB97M-V": {"on_each_member's_sign": {"agree": 3, "disagree": 0}, "on_each_pair's_order": {"agree": 3, "disagree": 0}, "mean_difference": 0.0267, "mean_absolute_difference_as_percent_of_the_mean_size": 2.7, "mean_absolute_difference_in_changes_between_members_as_percent_of_their_mean_size": 7.4}, "CCSD(T) against ωB97M-V": {"on_each_member's_sign": {"agree": 2, "disagree": 0}, "on_each_pair's_order": {"agree": 1, "disagree": 0}, "mean_difference": -0.015, "mean_absolute_difference_as_percent_of_the_mean_size": 3.6, "mean_absolute_difference_in_changes_between_members_as_percent_of_their_mean_size": 10.3}}}, {"quantity": "the threshold at 0 K of dissociative ionisation, in eV", "methods_and_checks": ["A threshold is the least energy that an electron has to bring for the parts at rest, with no barrier or resonance calculated, and a negative one means that the step gives out energy. Single points in PySCF, in a triple-zeta basis with diffuse functions (quadruple zeta for CCSD(T)), on ωB97X-D3(BJ) structures, with a shared spin–orbit shift and, unless the value is vertical, zero-point energy. A member may never have been made. Each ion has the lowest form that any start reached. Other isomers weren't searched for, and may lie lower. The check that follows covers only the members that are marked as within it. On 16 measured thresholds of dissociative ionisation (of halomethanes, three hydrides and three carbonyls), ωB97M-V is off by a mean of 0.25 eV (2.1%), which passes the limit of 3% that was set beforehand, as do its trends."], "members": [{"member": "e⁻ + MoF → Mo⁺ + F + 2 e⁻", "ωB97M-V": 11.77, "PBE0-D3(BJ)": 11.86, "r²SCAN-D4": 12.3, "B2GP-PLYP-D3(BJ)": 11.81, "CCSD(T)": 11.85}, {"member": "e⁻ + MoCpF → MoCp⁺ + F + 2 e⁻", "ωB97M-V": 12.25, "PBE0-D3(BJ)": 12.17, "r²SCAN-D4": 12.41, "B2GP-PLYP-D3(BJ)": 12.26, "CCSD(T)": 12.35}, {"member": "e⁻ + MoCp2F → MoCp2⁺ + F + 2 e⁻", "ωB97M-V": 10.35, "PBE0-D3(BJ)": 10.15, "r²SCAN-D4": 10.46, "B2GP-PLYP-D3(BJ)": 10.42}], "agreement": {"margin": 0.05, "all methods": {"on_each_member's_sign": {"agree": 3, "disagree": 0}, "on_each_pair's_order": {"agree": 3, "disagree": 0}}, "PBE0-D3(BJ) against ωB97M-V": {"on_each_member's_sign": {"agree": 3, "disagree": 0}, "on_each_pair's_order": {"agree": 3, "disagree": 0}, "mean_difference": -0.0633, "mean_absolute_difference_as_percent_of_the_mean_size": 1.1, "mean_absolute_difference_in_changes_between_members_as_percent_of_their_mean_size": 15.3}, "r²SCAN-D4 against ωB97M-V": {"on_each_member's_sign": {"agree": 3, "disagree": 0}, "on_each_pair's_order": {"agree": 3, "disagree": 0}, "mean_difference": 0.267, "mean_absolute_difference_as_percent_of_the_mean_size": 2.3, "mean_absolute_difference_in_changes_between_members_as_percent_of_their_mean_size": 22.1}, "B2GP-PLYP-D3(BJ) against ωB97M-V": {"on_each_member's_sign": {"agree": 3, "disagree": 0}, "on_each_pair's_order": {"agree": 3, "disagree": 0}, "mean_difference": 0.04, "mean_absolute_difference_as_percent_of_the_mean_size": 0.3, "mean_absolute_difference_in_changes_between_members_as_percent_of_their_mean_size": 3.2}, "CCSD(T) against ωB97M-V": {"on_each_member's_sign": {"agree": 2, "disagree": 0}, "on_each_pair's_order": {"agree": 1, "disagree": 0}, "mean_difference": 0.09, "mean_absolute_difference_as_percent_of_the_mean_size": 0.7, "mean_absolute_difference_in_changes_between_members_as_percent_of_their_mean_size": 4.2}}}, {"quantity": "the threshold at 0 K of dissociative attachment, with the electron on what remains, in eV", "methods_and_checks": ["A threshold is the least energy that an electron has to bring for the parts at rest, with no barrier or resonance calculated, and a negative one means that the step gives out energy. Single points in PySCF, in a triple-zeta basis with diffuse functions (quadruple zeta for CCSD(T)), on ωB97X-D3(BJ) structures, with a shared spin–orbit shift and, unless the value is vertical, zero-point energy. A member may never have been made. Each ion has the lowest form that any start reached. Other isomers weren't searched for, and may lie lower. Thresholds of attachment aren't checked against measurements."], "members": [{"member": "e⁻ + MoF → Mo⁻ + F", "ωB97M-V": 4.24, "PBE0-D3(BJ)": 4.32, "r²SCAN-D4": 4.5, "B2GP-PLYP-D3(BJ)": 4.27, "CCSD(T)": 4.07}, {"member": "e⁻ + MoCpF → MoCp⁻ + F", "ωB97M-V": 5.56, "PBE0-D3(BJ)": 5.41, "r²SCAN-D4": 5.41, "B2GP-PLYP-D3(BJ)": 5.68, "CCSD(T)": 5.46}, {"member": "e⁻ + MoCp2F → MoCp2⁻ + F", "ωB97M-V": 4.03, "PBE0-D3(BJ)": 3.86, "r²SCAN-D4": 4.11, "B2GP-PLYP-D3(BJ)": 3.76}], "agreement": {"margin": 0.05, "all methods": {"on_each_member's_sign": {"agree": 3, "disagree": 0}, "on_each_pair's_order": {"agree": 3, "disagree": 0}}, "PBE0-D3(BJ) against ωB97M-V": {"on_each_member's_sign": {"agree": 3, "disagree": 0}, "on_each_pair's_order": {"agree": 3, "disagree": 0}, "mean_difference": -0.08, "mean_absolute_difference_as_percent_of_the_mean_size": 2.9, "mean_absolute_difference_in_changes_between_members_as_percent_of_their_mean_size": 16.3}, "r²SCAN-D4 against ωB97M-V": {"on_each_member's_sign": {"agree": 3, "disagree": 0}, "on_each_pair's_order": {"agree": 3, "disagree": 0}, "mean_difference": 0.0633, "mean_absolute_difference_as_percent_of_the_mean_size": 3.5, "mean_absolute_difference_in_changes_between_members_as_percent_of_their_mean_size": 26.8}, "B2GP-PLYP-D3(BJ) against ωB97M-V": {"on_each_member's_sign": {"agree": 3, "disagree": 0}, "on_each_pair's_order": {"agree": 3, "disagree": 0}, "mean_difference": -0.04, "mean_absolute_difference_as_percent_of_the_mean_size": 3.0, "mean_absolute_difference_in_changes_between_members_as_percent_of_their_mean_size": 25.5}, "CCSD(T) against ωB97M-V": {"on_each_member's_sign": {"agree": 2, "disagree": 0}, "on_each_pair's_order": {"agree": 1, "disagree": 0}, "mean_difference": -0.135, "mean_absolute_difference_as_percent_of_the_mean_size": 2.8, "mean_absolute_difference_in_changes_between_members_as_percent_of_their_mean_size": 5.3}}}]}